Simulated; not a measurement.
{"property": "formation energy and charge levels of a defect in a 2D semiconductor or insulator", "host": "monolayer GaS (GaSe type)", "formula": "GaS", "defect": "Pb on a site of Ga", "symbol": "Pb_Ga", "series": ["Atoms on a site of Ga, in monolayer GaS, with what is put in changing", "Monolayers with Pb on the site of a cation, with the host changing"], "method": "Plane-wave PAW DFT in our DFT code, on a free-standing monolayer that repeats only in its plane, with no symmetry and no vibrations. r²SCAN+rVV10 made 61 rough relaxations in a cell of 48 sites at one k-point, from different sites, remade bonds, random moves and net spins, and from the lowest neutral shapes among 120 relaxations in the learned potential PET-MAD and in another. r²SCAN+rVV10 relaxed the lowest few at each charge in the main cell of 144 sites at Γ, and HSE06, which has no dispersion here, relaxed the lowest few of those, and each charge's shape at the next. r²SCAN+rVV10 also tried HSE06's lowest. rev-vdW-DF2 relaxed only r²SCAN+rVV10's lowest, or failing that HSE06's. Each of these three functionals has its own lattice, which is held. Forces were brought under 0.025 eV/Å. The charges from −2 to +2 were tried. The screened hybrid is a single point on HSE06's structure. It is r²SCAN with a share of exact exchange that follows the sheet's calculated screening, from 15% at short range to 100% at long range. Spin–orbit coupling is only in the values that name it, which are single points with any moment along the normal. Each listed charge's lowest state in the main cell was tested by our DFT code's search for lower electronic states. A charged cell is corrected to a lone defect by our own form of the dielectric-slab correction (after Komsa and others, Phys. Rev. X 4, 031044), with r²SCAN+rVV10's static polarisabilities and the far atoms' potentials.", "lab_check_and_known_error": "This kind missed its lab check for levels, sites and ionisation energies, and passed it for the type of doping. The levels were measured by tunnelling in Mo and W dichalcogenides on substrates, while these sheets are free, and are themselves uncertain by 0.1 to 0.35 eV. With spin–orbit shifts added, HSE06's one-electron levels missed 21 measured depths by 0.30 eV on average (14% of the gap, against a mark of 10%), mostly by being shallower, and ordered 87% of clearly different pairs rightly. Its charge transition levels missed 12 by 0.29 eV (15%), the screened hybrid's by 0.27 (14%), and both ordered only 55% rightly. HSE06 had the measured type of doping in 24 of 26 cases, and the site, shape or spin in 10 of 14, some of them measured on thicker crystals, and two hosts' ionisation energies missed by 3% on average. Before doubtful measurements were set aside those were 25 of 29, 10 of 15 and, for three hosts, 6%. No formation energy was checked against a measurement. In r²SCAN+rVV10, and mostly in Mo and W dichalcogenides, a cell about twice as large moved formation energies and levels by 0.02 eV on average (under 1% of the mean energy or gap), though a shallow carrier's can move by 0.2. In that functional VASP repeated 49 formation energies to 0.02 eV on average (0.7% of their mean size), and 99 levels to under 0.01 eV (0.3% of the gap). In 59 cases from across this kind, a search with three times the starts found an HSE06 state that was over 0.1 eV lower (4% of a typical gap) at 10 of 195 charges, by up to 0.85 eV, though at none in a Mo or W dichalcogenide.", "definitions": "A defect counts as named while its guests stay near their sites and no other atom leaves its own by most of a bond. Other defects of the same atoms, such as swaps, weren't searched in full. Charge transition levels are thermodynamic, between the lowest shapes and spins found at each charge, and include the weakly screened energy of charging a sheet in vacuum. Of the band gaps, only the screened hybrid's and G₀W₀'s have that energy too, so a level just beyond another method's edge (a negative depth) can be inside a free sheet's gap. The screened hybrid's depths can be a few tenths of an eV too large, as its gap is mostly wider than G₀W₀'s and lacks spin–orbit coupling. A substrate or a dielectric would narrow the gap, and make donors and acceptors shallower. A carrier spreads over the cell if its mean weight on the outer half of the atoms is over 60% of that on all. A charge that is only such a carrier isn't counted, and a method that doesn't hold a charge has no value for its levels. A defect that is positive at mid-gap acts as a donor, and one that is negative as an acceptor, while a neutral one may still be a deep trap. There two charges are given where a level lies within 0.1 eV, and a neutral defect's spread carrier counts as given up. The screening length is 2π times the in-plane polarisability. One-electron levels are Kohn–Sham eigenvalues above that method's valence band, aligned by the far atoms with no charge correction. They're among the ten bands on either side of the last filled one, less those that spread over the cell. Without spin or spin–orbit coupling each holds two electrons. HSE06's solid reservoirs have r²SCAN+rVV10's cells, which are scaled to its own minimum unless they hold layers, chains or molecules. In a limit that is rich in one of the host's elements, the monolayer sets the other's, and no further compound is considered. A method in which the monolayer is unstable against its elements has no such limits. Heights count from the bent sheet, and nearest atoms are in Å from the defect's middle, with z along the normal. Moments are Hirshfeld's. A small v is a vacancy.", "notes": ["At the charge +2, r²SCAN+rVV10 didn't hold a further hole at the defect.", "In r²SCAN+rVV10 the level to the charge -2 lies well inside the conduction band, and isn't listed."], "host_values": {"lattice_constants_Å": {"HSE06": [3.598], "r²SCAN+rVV10": [3.577], "rev-vdW-DF2": [3.61]}, "bonds_in_HSE06_Å": {"Ga–S": [2.33], "Ga–Ga": [2.46]}, "band_gap_eV": {"HSE06": 3.24, "screened hybrid": 4.29, "r²SCAN+rVV10": 2.81, "rev-vdW-DF2": 2.43, "r²SCAN+rVV10 with spin–orbit coupling": 2.8, "G₀W₀ from r²SCAN, on HSE06's structure": 4.25}, "valence_band_from_the_vacuum_eV": {"HSE06": -6.78, "screened hybrid": -7.34, "r²SCAN+rVV10": -6.49, "rev-vdW-DF2": -6.45, "r²SCAN+rVV10 with spin–orbit coupling": -6.49}, "static_screening_length_in_r²SCAN+rVV10_Å": 32.8, "carriers_trapped_by_the_perfect_sheet": {"about": "In the same cells and methods, the sheet with no defect was searched for a pair of holes or of electrons that traps itself, from joined atoms and broken bonds, and in HSE06 for a single carrier, from a few distortions. A positive depth means that they are lower trapped than in the band, and a negative one that the state is metastable. No barrier to trapping was calculated, and none of this was checked against a measurement.", "states": [{"carriers": "two electrons", "structure_in_HSE06": "Of the host's atoms, these have drawn together: Ga–Ga from 4.36 to 2.71 Å. Of the host's atoms, these have drawn apart: Ga–S from 2.33 to 3.26 Å and Ga–S from 2.33 to 3.27 Å.", "transition": "(0/-2)", "below_the_conduction_band_eV": {"HSE06": -0.64, "screened hybrid": -0.13, "r²SCAN+rVV10": -0.77}}, {"carriers": "a hole", "structure_in_HSE06": "No bond is made or broken. The largest moment is 0.12 μB, on Ga.", "transition": "(+1/0)", "above_the_valence_band_eV": {"HSE06": -0.27, "screened hybrid": 0.25}}, {"carriers": "two holes", "structure_in_HSE06": "Of the host's atoms, these have drawn apart: Ga–Ga from 2.46 to 4.32 Å.", "transition": "(+2/0)", "above_the_valence_band_eV": {"HSE06": -0.43, "screened hybrid": 0.01, "r²SCAN+rVV10": -0.83}}]}, "formation_energy_eV_per_formula_unit": {"HSE06": -1.55, "r²SCAN+rVV10": -1.46, "rev-vdW-DF2": -1.28}}, "formation_energy_when_neutral_eV": {"from fcc Pb and solid Ga (Cmce)": {"HSE06": 2.39, "r²SCAN+rVV10": 2.31, "rev-vdW-DF2": 2.11}, "on the two limits": "They are lower bounds, since a guest's own compounds with the host's elements may form first, which can raise them by several eV.", "Ga-rich, with Pb from fcc Pb": {"HSE06": 2.39, "r²SCAN+rVV10": 2.31, "rev-vdW-DF2": 2.11}, "S-rich, with Pb from fcc Pb": {"HSE06": 0.84, "r²SCAN+rVV10": 0.85, "rev-vdW-DF2": 0.83}}, "charge_with_the_Fermi_level_at_mid_gap": {"HSE06": "+1", "screened hybrid": "+1 or 0", "r²SCAN+rVV10": "+1 or 0", "rev-vdW-DF2": "+1 or 0"}, "charges_stable_within_the_gap": {"HSE06": [1, 0, -1], "screened hybrid": [1, 0, -1]}, "charge_transition_levels": [{"transition": "(+1/0)", "from_the_vacuum_eV": {"HSE06": -5.05, "screened hybrid": -5.12, "r²SCAN+rVV10": -5.09, "rev-vdW-DF2": -5.3, "r²SCAN+rVV10 with spin–orbit coupling": -5.08}, "above_the_valence_band_eV": {"HSE06": 1.73, "screened hybrid": 2.21, "r²SCAN+rVV10": 1.4, "rev-vdW-DF2": 1.14, "r²SCAN+rVV10 with spin–orbit coupling": 1.41}, "below_the_conduction_band_eV": {"HSE06": 1.51, "screened hybrid": 2.08, "r²SCAN+rVV10": 1.41, "rev-vdW-DF2": 1.29, "r²SCAN+rVV10 with spin–orbit coupling": 1.39}}, {"transition": "(0/-1)", "from_the_vacuum_eV": {"HSE06": -4.53, "screened hybrid": -4.53, "r²SCAN+rVV10": -4.41, "rev-vdW-DF2": -4.73, "r²SCAN+rVV10 with spin–orbit coupling": -4.37}, "above_the_valence_band_eV": {"HSE06": 2.25, "screened hybrid": 2.8, "r²SCAN+rVV10": 2.08, "rev-vdW-DF2": 1.71, "r²SCAN+rVV10 with spin–orbit coupling": 2.12}, "below_the_conduction_band_eV": {"HSE06": 0.99, "screened hybrid": 1.49, "r²SCAN+rVV10": 0.72, "rev-vdW-DF2": 0.72, "r²SCAN+rVV10 with spin–orbit coupling": 0.69}}], "agreement_of_the_methods": "HSE06, r²SCAN+rVV10 and rev-vdW-DF2 agree on the sign of the formation energy from the elements, and span 0.28 eV, or 12% of the largest. HSE06, screened hybrid, r²SCAN+rVV10 and rev-vdW-DF2 agree on its charge at mid-gap, though a level lies close to there. From the vacuum, the 4 functionals' (+1/0) levels span 0.25 eV, or 8% of HSE06's gap. From the vacuum, the 4 functionals' (0/-1) levels span 0.32 eV, or 10% of HSE06's gap.", "states": [{"charge": 1, "method": "HSE06", "net_spin_μB": 0, "structure": "One Pb lies 0.19 Å inwards from a site of Ga, with 3 S at 2.57 Å and 1 Ga at 2.85 Å.", "Bader_charges_e": ["Pb +0.83"], "one_electron_levels_in_the_gap_eV": {"HSE06": ["2.63: empty, 52% on S, 31% on Ga, 17% on Pb", "3.00 (×2): empty, 47% on Ga, 39% on S, 14% on Pb"], "r²SCAN+rVV10 with spin–orbit coupling": ["2.08 (×2): empty", "2.45 (×2): empty", "2.61 (×2): empty", "2.67 (×2): empty"]}, "charge_correction_eV": 0.79, "nearest_atoms": ["Pb 0.00 0.00 1.01", "S 0.00 2.19 2.37", "S 1.89 -1.09 2.38", "S -1.89 -1.09 2.38", "Ga 0.00 0.00 -1.84"]}, {"charge": 0, "method": "HSE06", "net_spin_μB": 1, "structure": "One Pb lies 0.05 Å outwards and 0.16 Å sideways from a site of Ga, with 3 S at 2.63 and 2.67 (×2) Å and 1 Ga at 2.86 Å.", "largest_moments_μB": ["Ga 0.24", "Pb 0.16", "S 0.13", "S 0.12", "S 0.10", "S 0.06", "S 0.06"], "Bader_charges_e": ["Pb +0.80"], "one_electron_levels_in_the_gap_eV": {"HSE06": ["1.55: up, filled, 52% on S, 30% on Ga, 18% on Pb", "3.14 (×2): up, empty, 51% on Ga, 38% on S, 10% on Pb", "2.51: down, empty, 49% on S, 33% on Ga, 17% on Pb", "3.17: down, empty, 53% on Ga, 39% on S, 8% on Pb"], "r²SCAN+rVV10 with spin–orbit coupling": ["1.44: filled", "2.06: empty", "2.63: empty", "2.67: empty"]}, "nearest_atoms": ["Pb 0.00 0.00 1.31", "S 2.08 -1.18 2.41", "S 0.19 2.34 2.59", "S -1.94 -1.32 2.61", "Ga 0.25 -0.11 -1.54", "Ga -3.49 -0.14 1.37", "Ga -1.62 3.11 1.35", "Ga 1.97 -3.18 1.23", "Ga 3.75 -0.09 1.23"]}, {"charge": -1, "method": "HSE06", "net_spin_μB": 0, "structure": "One Pb lies 0.78 Å outwards from a site of Ga, with 3 S at 2.74 Å and 1 Ga at 2.99 Å. The sheet bends by 0.2 Å across the cell.", "Bader_charges_e": ["Pb +0.82"], "one_electron_levels_in_the_gap_eV": {"HSE06": ["0.07 (×2): filled, 64% on S, 36% on Ga", "0.10: filled, 66% on S, 30% on Ga", "1.22: filled, 57% on S, 24% on Ga, 19% on Pb"], "r²SCAN+rVV10 with spin–orbit coupling": ["0.07 (×6): filled", "1.29 (×2): filled"]}, "charge_correction_eV": 0.77, "nearest_atoms": ["Pb 0.00 0.00 2.16", "Ga 0.00 0.00 -0.83", "S -2.33 -1.34 2.70", "S 0.00 2.69 2.70", "S 2.33 -1.35 2.70"]}], "run_times": ["r²SCAN+rVV10 single point in our DFT code (48 atoms): 14 s on 4 vCPUs (AMD EPYC).", "r²SCAN+rVV10 rough relaxations of the search, up to eight in turn, in our DFT code, 15 runs (48 atoms): 48 to 2,068 s each on 4 vCPUs (AMD EPYC 9755).", "relaxations with a learned potential, and not DFT (48 atoms): 3 s on one shared H100.", "relaxations with the learned potential PET-MAD, and not DFT (48 atoms): 61 s on 16 vCPUs (Intel Xeon).", "r²SCAN+rVV10 single point in our DFT code, 5 runs (144 atoms): 38 to 164 s each on 16 vCPUs (AMD EPYC, AMD EPYC 9755, Intel Xeon 6975P-C).", "r²SCAN+rVV10 relaxation in our DFT code, 6 runs (144 atoms): 127 to 304 s each on 16 vCPUs (AMD EPYC 9755, Intel Xeon 6975P-C, Intel Xeon Platinum 8488C).", "HSE06 single point in our DFT code (144 atoms): 14 s on one H200.", "HSE06 relaxation in our DFT code, 8 runs (144 atoms): 13 to 21 s each on one H100.", "HSE06 search for a lower electronic state in our DFT code, 3 runs (144 atoms): 31 to 36 s each on one H100.", "r²SCAN+rVV10 search for a lower electronic state in our DFT code, 4 runs (144 atoms): 228 to 389 s each on 16 vCPUs (Intel Xeon 6975P-C, Intel Xeon Platinum 8488C).", "screened hybrid single point in our DFT code (144 atoms): 35 s on one H200.", "screened hybrid single point with a search for a lower electronic state in our DFT code, 3 runs (144 atoms): 41 to 97 s each on one H100.", "rev-vdW-DF2 single point in our DFT code (144 atoms): 43 s on 16 vCPUs (AMD EPYC).", "rev-vdW-DF2 relaxation with a search for a lower electronic state in our DFT code, 3 runs (144 atoms): 102 to 613 s each on 16 vCPUs (Intel Xeon 6975P-C, Intel Xeon Platinum 8124M).", "r²SCAN+rVV10 spin–orbit single point in our DFT code (144 atoms): 12 s on one H200.", "r²SCAN+rVV10 spin–orbit single point with a search for a lower electronic state in our DFT code, 3 runs (144 atoms): 13 to 33 s each on one H100."]}